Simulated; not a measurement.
{"formula": "MgCu4Al", "space_group": "F-43m", "property": "orbital make-up of the electronic states", "method": {"name": "r²SCAN, with Löwdin's projections of the states", "program": "our DFT code", "known_error": "In our tests on 61 crystals, our DFT code and VASP agreed within 0.05 eV on a centre and 1 point on a share nine times in ten, but another choice of orbitals often changes a share by 10 to 60% of itself, and typically moves a centre by 0.1 eV, or by 0.3 for an early metal's d and 0.7 for a metal's p."}, "notes": ["Our DFT code projects the states on free atoms' orbitals, made orthogonal by Löwdin's method, and our own script averages over energy, so counts and shares are approximate.", "A shell's centre is the mean energy of the middle 80% of its filled states, over all its element's atoms, and its marks are the means around their 10% and 90% points. Its count includes its share of the bonds, so a formally empty shell has one too.", "Energies are from the Fermi level, and states are counted down to −12 eV, or −17 for Al 3p. A shell may have gaps between its marks, so its centre is a mean and needn't be a level. Weight in a distant band can pull a mark far out, and the centre too.", "Densities of states are of both spins, and are converged to about 5%, except beside narrow peaks and in dips. Those at the Fermi level are averaged over about 0.1 eV, so beside a steep edge they take in its tail.", "The rest of the states lies in shells that aren't named, such as most elements' outer s, or in no orbital, as between the atoms. Most metals' empty p shells aren't projected on, so their neighbours' counts and shares take in part of that weight."], "values": {"filled_shells": {"Cu 3d": {"electrons_per_atom": 9.8, "centre_eV": -3.15, "lower_mark_eV": -4.5, "upper_mark_eV": -1.9}, "Al 3p": {"electrons_per_atom": 3.0, "centre_eV": -3.27, "lower_mark_eV": -6.5, "upper_mark_eV": -0.3}}, "states_at_the_fermi_level_per_eV_per_atom": 0.44, "mean_states_per_eV_per_atom_in_ranges_from_the_fermi_level": {"−1.5 to 0 eV": 0.43, "−0.3 to 0 eV": 0.51, "0 to 0.3 eV": 0.37, "0 to 1.5 eV": 0.2}, "shares_at_the_fermi_level_percent": {"Al 3p": 39, "Cu 3d": 22, "the rest": 39}, "states_at_the_fermi_level_per_eV_per_atom_of_its_element": {"Cu 3d": 0.14, "Al 3p": 1.04}}, "structure": {"cell": {"a": 6.841}, "sites": [["Mg", "4a", 0, 0, 0], ["Cu", "16e", 0.6248, 0.6248, 0.6248], ["Al", "4c", 0.25, 0.25, 0.25]], "relaxed_in": "r²SCAN", "starting_structure": "a calculated one from the Alexandria database"}, "ground_state": {"method": "r²SCAN", "program": "our DFT code", "energy_above_hull_meV_per_atom": 57, "magnetic_order": "none"}, "notes_on_the_results": {"notes": ["Within 1.5 eV of the Fermi level the density of states, per eV and atom and averaged over about 0.1 eV, is highest (0.74) at the lower end of that range. Within 1.5 eV of the Fermi level it is lowest (0.12) at +1.05 eV."]}, "run_times": {"this_property": ["Our DFT code, r²SCAN single point with density of states (6 atoms, 9×9×9 k-mesh, 17×17×17 k-mesh for the density of states): 25 s on 4 vCPUs (AMD EPYC)."]}}